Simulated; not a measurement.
{"formula": "SrPtF6", "space_group": "R-3m", "property": "relaxed structure and formation energy", "method": {"name": "r²SCAN", "program": "our DFT code", "known_error": "On oxides and halides in our tests, it missed measured formation enthalpies by 0.07 eV per atom and volumes by 1% on average. Its competing phases and elements may have used one too. Put on one zero, their energies agreed within 0.13 meV per atom in nine of ten, but about one magnetic run in fifty ended in another state."}, "notes": ["A learned potential took the relaxation's first steps, and DFT finished it. No distortion of lower symmetry was looked for, except any that an order of spins or orbitals brings, so the crystal may be unstable against one.", "The values with spin–orbit coupling rest on a further run, with no atom moved. All the others leave it out. In our tests on six compounds, our DFT code and VASP differed by 0.01 eV per atom on average in the coupling's effect on the formation energy.", "The hull is built from a list of measured and predicted phases of these elements, in the same method. Most of those were relaxed by a learned potential and then loosely by DFT, which in a few left the potential's cell as it was.", "In our tests the cohesive energies of 22 transition metals missed by 0.4 eV per atom on average, and a compound carries its elements' errors in proportion.", "The formation energy is relative to fcc Sr (ferromagnetic in r²SCAN, unlike the real metal; the moments lower that metal by about 8 meV per Sr atom), fcc Pt and F₂ molecules.", "In our tests on compounds of Rh, Ir, Pd, Pt or Au with oxygen or a halogen, the gap in r²SCAN was typically 30 to 50% narrower than HSE06's, which may itself be too wide.", "With spin–orbit coupling a gap in r²SCAN is usually too narrow, so it needn't be nearer the real one than the gap without."], "structure": {"cell": {"a": 7.232, "c": 7.043}, "sites": [["Sr", "3a", 0, 0, 0], ["Pt", "3b", 0, 0, 0.5], ["F", "18h", 0.119, 0.881, 0.6764]], "relaxed_in": "r²SCAN", "before_relaxation": {"source": "a calculated one from the Alexandria database", "space_group": "R-3m", "cell": {"a": 7.377, "c": 7.14}, "sites": [["Sr", "3a", 0, 0, 0], ["Pt", "3b", 0, 0, 0.5], ["F", "18h", 0.1186, 0.8814, 0.6766]]}}, "values": {"formation_energy_eV_per_atom": -2.625, "energy_above_hull_meV_per_atom": 9, "cohesive_energy_eV_per_atom": 4.22, "band_gap_eV": 3.1, "gap_is_direct": false, "least_direct_gap_eV": 3.17, "density_g_per_cm3": 6.19, "volume_Å3_per_atom": 13.29, "magnetic_order": "none", "formation_energy_with_spin_orbit_eV_per_atom": -2.643, "band_gap_with_spin_orbit_eV": 2.85, "least_direct_gap_with_spin_orbit_eV": 2.87, "dimensions_of_bonding": 3, "is_polar": false, "nearest_neighbours_Å": {"Pt–F": 1.94, "Sr–F": 2.69}, "neighbours": {"Sr": "12 F (6 at 2.69 and 6 at 2.72 Å)", "Pt": "6 F at 1.94 Å [PtF₆ octahedron, angles 83 to 97°]", "F": "1 Pt at 1.94 Å and 2 Sr at 2.69 and 2.72 Å"}, "shortest_distances_of_other_pairs_Å": {"Sr–Pt": 3.52}, "lowest_mixture_of_other_formulas": [{"formula": "PtF4", "space_group": "Fdd2", "share_of_atoms": 0.625, "formation_energy_eV_per_atom": -1.44, "structure_is_from": "the Materials Project"}, {"formula": "SrF2", "space_group": "Fm-3m", "share_of_atoms": 0.375, "formation_energy_eV_per_atom": -4.24, "structure_is_from": "the Materials Project"}], "energy_above_that_mixture_meV_per_atom": -135}, "notes_on_the_results": {"notes": ["Through its 12 F, Sr shares faces with 2 Pt, edges with 6 Sr, and corners with 6 Pt. Through its 6 F, Pt shares faces with 2 Sr, and corners with 6 Sr.", "The crystal lies 9 meV per atom above another structure of this formula, one from our own calculations in space group R-3. That structure has a formation energy of −2.634 eV per atom and 12.8 Å³ per atom, and is listed with 8 atoms in its primitive cell. On its own mesh of k-points, that structure's gap is 3.2 eV in r²SCAN.", "The relaxed crystal is itself among the listed phases, one built by analogy with a form of SrNiF₆.", "No moments survive from a start with parallel spins.", "The band gap is indirect, from the zone-boundary point k = (0.5, 0.5, 0) to Γ. The least direct gap lies at a point near k = (0.3, 0.7, 0.29). Here k is in the reciprocal axes of the conventional cell."]}, "run_times": {"relaxation_and_ground_state": ["The learned potential PET-MAD, first guess at the structure, which DFT may not use (8 atoms): 10 s on 4 vCPUs (Intel Xeon).", "Our DFT code, r²SCAN single point, 3 runs (8 atoms): from 6 s (4×4×4 k-mesh) to 9 s (100 k-points, spin-polarised) on 4 vCPUs (AMD EPYC), summing to 23 s.", "Our DFT code, r²SCAN relaxation (8 atoms, 100 k-points, 5 steps): 8 s on 4 vCPUs (AMD EPYC).", "Our DFT code, r²SCAN single point with band energies, 2 runs (8 atoms, 100 k-points): 8 s (bands at 35 k-points) and 9 s (bands at 83 k-points) on 4 vCPUs (AMD EPYC).", "Our DFT code, r²SCAN+SOC single point with band energies (8 atoms, 4×4×4 k-mesh, bands at 10 k-points): 11 s on 4 vCPUs (AMD EPYC).", "Our DFT code, r²SCAN+SOC single point with band energies (8 atoms, 4×4×4 k-mesh, with a search for the band edges over many further k-points): 6 s on 16 vCPUs (AMD EPYC).", "Together these used 6.2 vCPU-minutes."]}}